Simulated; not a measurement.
{"material": "amorphous Ba₀.₆Si₀.₄O₁.₄ on Ge₇Sn", "family": "amorphous insulators on silicon, germanium and other cubic channels", "design": {"channel": "Ge7Sn", "host": "Ba", "guest": "Si", "share": 0.4, "nitrogen": 0}, "what": "one periodic stack of amorphous Ba₀.₆Si₀.₄O₁.₄ and Ge₇Sn(001), with two interfaces", "formula": "Ba33Sn12Ge76O93Si22", "method": "A stack is periodic, with two abrupt interfaces on Ge₇Sn(001), and has no native oxide, interlayer, hydrogen or fixed charge. The insulator has just enough extra anions to take the electrons of the faces' cut bonds. The channel is an unstrained, ordered cell of eight atoms, and not a random alloy. The insulator was melted and quenched between the faces by the learned potential PET-MAD, with every mass set to 25 u, under restraints that keep the channel whole, its back bonds free of anions, the anions apart and the film unpolarised. Then r²SCAN relaxed it for up to about eight steps at one k-point, with the channel's inner planes held, and lined up the two sides by the potentials at their atoms. The insulator's edges are medians over 6 cells of the glass alone, which PET-MAD quenched and r²SCAN relaxed. They are from PBE0 with 1/ε∞ of exact exchange, in one snapshot of PET-MAD's zero-point and 300 K vibrations. The channel's edges are HSE06's at r²SCAN's lattice, with the valence edge raised as spin–orbit coupling raises r²SCAN's. The code is our DFT code, but for the channel's lattice and spin–orbit shift and the glass's ε∞, which are VASP's.", "check_against_measurements": {"summary": "This method failed its check, against internal photoemission from one group on 12 channels and photoemission from seven groups on silicon. Between channels, a change in the insulator's conduction edge over the channel's valence edge was 0.68 eV off (root mean square), where 0.5 was allowed and predicting no change gives 0.70. A change of insulator was 0.69 eV off for electrons, against 0.64, and 0.87 for holes, against 0.92. Without silica, both were about twice as far off as predicting no change. Against internal photoemission, the conduction edges of insulators other than silica lay 0.5 eV too low on silicon, on average, and 0.5 eV too high on germanium. Barriers for holes were 0.7 eV too high on average, and Al₂O₃'s and HfO₂'s on silicon 0.9 to 2.3 eV too high. Nine of the alloy channels weren't compared, SiGe among them. The channel's gap, which the barrier for electrons subtracts, is unchecked, as are the density, the permittivity and the bonds.", "properties": {}}, "caveats": ["The potential feels no long-range field, and it sets where the ions near the interface end up, and so the interface's dipole. Melting eight pairs again in r²SCAN moved their mean barriers by up to 0.7 eV, and the standard errors leave that out.", "A stack has a gap if r²SCAN gives it over 0.3 eV at its one k-point. The others are averaged in, and the mean is unsound if they are the majority.", "By our own rule, a cell is partly crystallised if its cations' strongest Bragg peak is over half a perfect crystal's. Glassy ones have 0.15 to 0.4 of it, and some lie between.", "The hybrid's gaps of these glasses can miss those of real films by about 2 eV either way. Silica's is 9.9 eV against a measured 8.9 (Afanas'ev and Stesmans, 2000)."], "caution": "Some of these results are doubtful; see the notes after them.", "this_stack": {"electron_barrier_ev": 3.06, "hole_barrier_ev": 3.201, "r2scan_gap_at_one_k_point_ev": 0.584}, "mean_of_all_stacks": {"electron_barrier_ev": 3.412, "hole_barrier_ev": 2.848, "percent_with_a_gap": 70.0}, "partly_crystallised": false, "strongest_bragg_peak_of_the_cations": 0.144, "mean_atom_of_the_channel_faces": {"bonds_to_insulator_anions": 2.062, "bonds_to_insulator_cations": 0.0, "bonds_along_the_face": 0.0, "share_with_under_four_bonds": 0.0}, "largest_force_left_ev_angstrom": 0.104, "quench_ps": 13.8, "structure_from_learned_potential": {"lattice_angstrom": [[11.592, 0.0, 0.0], [0.0, 11.592, 0.0], [0.0, 0.0, 37.4]], "sites_fractional": [["Ge", 0.992, 0.9645, 0.3965], ["Ge", 0.2542, 0.2684, 0.3923], ["Ge", 0.9967, 0.4826, 0.3941], ["Ge", 0.291, 0.7871, 0.3879], ["Ge", 0.5062, 0.9835, 0.3816], ["Ge", 0.7731, 0.2773, 0.3949], ["Ge", 0.4845, 0.4643, 0.393], ["Ge", 0.7523, 0.7773, 0.3918], ["Ge", 0.1246, 0.3764, 0.3515], ["Sn", 0.3706, 0.1289, 0.3499], ["Ge", 0.1292, 0.8738, 0.3519], ["Sn", 0.3865, 0.6212, 0.3519], ["Ge", 0.6275, 0.3688, 0.3518], ["Sn", 0.884, 0.1226, 0.3558], ["Ge", 0.6342, 0.8717, 0.3448], ["Sn", 0.8758, 0.6266, 0.3541], ["Ge", 0.0047, 0.2524, 0.3119], ["Ge", 0.2429, 0.9973, 0.3105], ["Ge", 0.0047, 0.7526, 0.3118], ["Ge", 0.2471, 0.4985, 0.3117], ["Ge", 0.5056, 0.2538, 0.3104], ["Ge", 0.7541, 0.0035, 0.3105], ["Ge", 0.5067, 0.7504, 0.3091], ["Ge", 0.746, 0.4976, 0.3123], ["Ge", 0.125, 0.125, 0.2725], ["Ge", 0.375, 0.375, 0.2725], ["Ge", 0.125, 0.625, 0.2725], ["Ge", 0.375, 0.875, 0.2725], ["Ge", 0.625, 0.125, 0.2725], ["Ge", 0.875, 0.375, 0.2725], ["Ge", 0.625, 0.625, 0.2725], ["Ge", 0.875, 0.875, 0.2725], ["Ge", 0.0041, 0.9959, 0.235], ["Ge", 0.2459, 0.2541, 0.235], ["Ge", 0.0041, 0.4959, 0.235], ["Ge", 0.2459, 0.7541, 0.235], ["Ge", 0.5041, 0.9959, 0.235], ["Ge", 0.7459, 0.2541, 0.235], ["Ge", 0.5041, 0.4959, 0.235], ["Ge", 0.7459, 0.7541, 0.235], ["Ge", 0.125, 0.375, 0.195], ["Sn", 0.375, 0.125, 0.195], ["Ge", 0.125, 0.875, 0.195], ["Sn", 0.375, 0.625, 0.195], ["Ge", 0.625, 0.375, 0.195], ["Sn", 0.875, 0.125, 0.195], ["Ge", 0.625, 0.875, 0.195], ["Sn", 0.875, 0.625, 0.195], ["Ge", 0.0041, 0.2541, 0.155], ["Ge", 0.2459, 0.9959, 0.155], ["Ge", 0.0041, 0.7541, 0.155], ["Ge", 0.2459, 0.4959, 0.155], ["Ge", 0.5041, 0.2541, 0.155], ["Ge", 0.7459, 0.9959, 0.155], ["Ge", 0.5041, 0.7541, 0.155], ["Ge", 0.7459, 0.4959, 0.155], ["Ge", 0.125, 0.125, 0.1175], ["Ge", 0.375, 0.375, 0.1175], ["Ge", 0.125, 0.625, 0.1175], ["Ge", 0.375, 0.875, 0.1175], ["Ge", 0.625, 0.125, 0.1175], ["Ge", 0.875, 0.375, 0.1175], ["Ge", 0.625, 0.625, 0.1175], ["Ge", 0.875, 0.875, 0.1175], ["Ge", 0.0032, 0.9937, 0.0786], ["Ge", 0.2388, 0.2605, 0.0795], ["Ge", 0.9967, 0.5043, 0.0799], ["Ge", 0.2536, 0.744, 0.0811], ["Ge", 0.4943, 0.0087, 0.0791], ["Ge", 0.7564, 0.2463, 0.0784], ["Ge", 0.5149, 0.4839, 0.079], ["Ge", 0.7485, 0.7547, 0.0782], ["Ge", 0.142, 0.4091, 0.0429], ["Sn", 0.3734, 0.1476, 0.0359], ["Ge", 0.1299, 0.8628, 0.0434], ["Sn", 0.3816, 0.6096, 0.0404], ["Ge", 0.6428, 0.3704, 0.0378], ["Sn", 0.888, 0.1263, 0.0343], ["Ge", 0.6256, 0.8867, 0.0434], ["Sn", 0.876, 0.6309, 0.0337], ["Ge", 0.006, 0.303, 0.0031], ["Ge", 0.2605, 0.9764, 0.0057], ["Ge", 0.058, 0.7182, 0.9973], ["Ge", 0.2747, 0.5331, 0.9835], ["Ge", 0.5367, 0.2429, 0.9954], ["Ge", 0.7257, 0.0044, 0.9985], ["Ge", 0.4871, 0.7801, 0.0071], ["Ge", 0.7679, 0.4796, 0.9928], ["O", 0.3862, 0.2545, 0.7076], ["O", 0.0667, 0.7954, 0.9549], ["O", 0.8418, 0.4898, 0.6345], ["O", 0.88, 0.4261, 0.5299], ["Ba", 0.1528, 0.1774, 0.6015], ["Ba", 0.2225, 0.4284, 0.478], ["O", 0.8379, 0.1752, 0.907], ["O", 0.0345, 0.4194, 0.6579], ["O", 0.7246, 0.4894, 0.5758], ["O", 0.0998, 0.7227, 0.535], ["O", 0.591, 0.0432, 0.4148], ["Si", 0.8103, 0.5428, 0.545], ["O", 0.2138, 0.5571, 0.6729], ["Ba", 0.5976, 0.7258, 0.6875], ["O", 0.2946, 0.7918, 0.9267], ["O", 0.6797, 0.7436, 0.4311], ["Ba", 0.97, 0.6197, 0.8184], ["O", 0.5802, 0.1027, 0.6879], ["O", 0.7237, 0.5131, 0.9498], ["Ba", 0.2939, 0.6777, 0.8516], ["Si", 0.4094, 0.8556, 0.7786], ["O", 0.2667, 0.1993, 0.9279], ["O", 0.4765, 0.6953, 0.8956], ["O", 0.3595, 0.8614, 0.9997], ["O", 0.756, 0.9465, 0.956], ["O", 0.2818, 0.6292, 0.5029], ["Ba", 0.892, 0.3845, 0.9084], ["O", 0.7868, 0.5615, 0.8588], ["Ba", 0.3012, 0.5725, 0.7396], ["Ba", 0.6055, 0.6559, 0.784], ["Ba", 0.5039, 0.222, 0.4505], ["Ba", 0.7288, 0.2233, 0.5828], ["O", 0.9099, 0.6273, 0.5637], ["Si", 0.6117, 0.0084, 0.6576], ["Si", 0.8429, 0.462, 0.7562], ["Si", 0.1758, 0.425, 0.6675], ["O", 0.1283, 0.4883, 0.8441], ["Si", 0.0521, 0.6238, 0.5623], ["Si", 0.2128, 0.4032, 0.8668], ["Si", 0.7266, 0.4565, 0.8359], ["Ba", 0.7117, 0.0048, 0.7476], ["Ba", 0.7184, 0.7847, 0.9009], ["O", 0.2559, 0.7376, 0.4299], ["O", 0.5867, 0.4701, 0.836], ["O", 0.0424, 0.9771, 0.4404], ["O", 0.6174, 0.1099, 0.9866], ["O", 0.2647, 0.3906, 0.9679], ["O", 0.1359, 0.5965, 0.98], ["O", 0.0588, 0.0186, 0.8419], ["Si", 0.5866, 0.0299, 0.5301], ["O", 0.5599, 0.9121, 0.5517], ["O", 0.7876, 0.7934, 0.7672], ["O", 0.2534, 0.8576, 0.5048], ["Ba", 0.5947, 0.3718, 0.7046], ["Si", 0.2466, 0.7385, 0.5278], ["O", 0.4519, 0.922, 0.8166], ["Ba", 0.4519, 0.8028, 0.4698], ["Si", 0.7077, 0.518, 0.6192], ["Ba", 0.0708, 0.9482, 0.7696], ["O", 0.0894, 0.4983, 0.543], ["O", 0.7259, 0.9333, 0.6721], ["O", 0.8872, 0.3806, 0.9827], ["Ba", 0.3589, 0.0216, 0.7032], ["Ba", 0.0116, 0.6619, 0.6592], ["Ba", 0.7462, 0.5293, 0.4533], ["O", 0.1461, 0.3834, 0.9063], ["Ba", 0.4445, 0.3069, 0.8185], ["O", 0.2427, 0.3594, 0.636], ["O", 0.3652, 0.3709, 0.4073], ["O", 0.203, 0.9756, 0.9606], ["O", 0.3858, 0.7202, 0.7909], ["Si", 0.8642, 0.8986, 0.6762], ["Ba", 0.7381, 0.8452, 0.5892], ["Si", 0.3818, 0.2053, 0.543], ["O", 0.9243, 0.1226, 0.7745], ["O", 0.2894, 0.1024, 0.552], ["O", 0.5496, 0.0176, 0.4883], ["O", 0.4768, 0.1136, 0.8565], ["O", 0.6175, 0.4255, 0.635], ["O", 0.6203, 0.08, 0.8033], ["Si", 0.8706, 0.7256, 0.7399], ["O", 0.0665, 0.2763, 0.5286], ["Ba", 0.4386, 0.2359, 0.6367], ["Ba", 0.7572, 0.0251, 0.4592], ["O", 0.0714, 0.2619, 0.9606], ["Si", 0.1766, 0.8607, 0.9369], ["Si", 0.9297, 0.3791, 0.6313], ["O", 0.5131, 0.9076, 0.6543], ["Ba", 0.6301, 0.1201, 0.9153], ["O", 0.2282, 0.2784, 0.8472], ["O", 0.313, 0.7344, 0.5655], ["O", 0.1089, 0.6254, 0.6005], ["Si", 0.1936, 0.3052, 0.9406], ["Ba", 0.0739, 0.7465, 0.4606], ["Ba", 0.5297, 0.4679, 0.9096], ["O", 0.2982, 0.3563, 0.766], ["O", 0.1799, 0.36, 0.7063], ["O", 0.5152, 0.7659, 0.9596], ["O", 0.3591, 0.2484, 0.5022], ["O", 0.8688, 0.8708, 0.4089], ["O", 0.98, 0.3654, 0.5898], ["O", 0.5471, 0.4742, 0.435], ["O", 0.2972, 0.0783, 0.6373], ["O", 0.7938, 0.3628, 0.7308], ["O", 0.8773, 0.2571, 0.6409], ["Ba", 0.1821, 0.0855, 0.4887], ["Ba", 0.3825, 0.9279, 0.5926], ["O", 0.0051, 0.7305, 0.7488], ["O", 0.1289, 0.9102, 0.8991], ["Si", 0.5476, 0.0142, 0.8342], ["O", 0.4037, 0.8867, 0.4035], ["O", 0.5152, 0.1458, 0.5475], ["O", 0.9108, 0.8853, 0.8788], ["O", 0.7259, 0.2456, 0.4382], ["Ba", 0.9572, 0.0436, 0.9382], ["O", 0.2937, 0.9116, 0.7625], ["O", 0.874, 0.392, 0.4063], ["O", 0.5158, 0.8571, 0.7496], ["O", 0.1926, 0.166, 0.7401], ["O", 0.9275, 0.9864, 0.7025], ["O", 0.9143, 0.8634, 0.638], ["O", 0.7624, 0.4805, 0.7927], ["O", 0.3724, 0.3087, 0.572], ["O", 0.6403, 0.0631, 0.6189], ["O", 0.0462, 0.5295, 0.4358], ["O", 0.3664, 0.5918, 0.9482], ["Ba", 0.8292, 0.1077, 0.8373], ["O", 0.635, 0.9505, 0.8623], ["O", 0.7721, 0.3327, 0.8492], ["O", 0.5141, 0.5623, 0.7269], ["O", 0.5342, 0.2956, 0.9523], ["O", 0.7237, 0.0625, 0.5334], ["O", 0.9739, 0.4478, 0.7687], ["Ba", 0.3149, 0.5256, 0.5918], ["Ba", 0.2677, 0.0805, 0.874], ["Si", 0.4142, 0.7158, 0.9331], ["Si", 0.0394, 0.8969, 0.8626], ["Si", 0.2707, 0.2785, 0.7306], ["O", 0.8448, 0.7717, 0.6983], ["O", 0.2089, 0.227, 0.4345], ["O", 0.0913, 0.7904, 0.8399], ["O", 0.3402, 0.4596, 0.8702], ["Ba", 0.081, 0.2787, 0.7962], ["O", 0.746, 0.6111, 0.5148], ["Ba", 0.9566, 0.2107, 0.7116], ["O", 0.6816, 0.6523, 0.6256], ["O", 0.8217, 0.5903, 0.7363], ["Si", 0.0053, 0.383, 0.5465]]}, "structure_after_r2scan": {"lattice_angstrom": [[11.592, 0.0, 0.0], [0.0, 11.592, 0.0], [0.0, 0.0, 37.4]], "sites_fractional": [["Ge", 0.9858, 0.9708, 0.3945], ["Ge", 0.2507, 0.2691, 0.389], ["Ge", 0.989, 0.4839, 0.3924], ["Ge", 0.2865, 0.7764, 0.3902], ["Ge", 0.4955, 0.9765, 0.3825], ["Ge", 0.7663, 0.2824, 0.3942], ["Ge", 0.4798, 0.4734, 0.3905], ["Ge", 0.7512, 0.7771, 0.3914], ["Ge", 0.1176, 0.3768, 0.3504], ["Sn", 0.3684, 0.1251, 0.3495], ["Ge", 0.1267, 0.8717, 0.3534], ["Sn", 0.3808, 0.625, 0.3493], ["Ge", 0.6253, 0.3732, 0.3515], ["Sn", 0.8768, 0.1269, 0.3554], ["Ge", 0.6284, 0.8716, 0.3457], ["Sn", 0.8725, 0.6286, 0.353], ["Ge", 0.0023, 0.2513, 0.3109], ["Ge", 0.2404, 0.9938, 0.3104], ["Ge", 0.0051, 0.7528, 0.3113], ["Ge", 0.2434, 0.4964, 0.3105], ["Ge", 0.5047, 0.253, 0.3104], ["Ge", 0.7501, 0.0014, 0.3104], ["Ge", 0.5068, 0.7511, 0.308], ["Ge", 0.7447, 0.4977, 0.3113], ["Ge", 0.125, 0.125, 0.2725], ["Ge", 0.375, 0.375, 0.2725], ["Ge", 0.125, 0.625, 0.2725], ["Ge", 0.375, 0.875, 0.2725], ["Ge", 0.625, 0.125, 0.2725], ["Ge", 0.875, 0.375, 0.2725], ["Ge", 0.625, 0.625, 0.2725], ["Ge", 0.875, 0.875, 0.2725], ["Ge", 0.0041, 0.9959, 0.235], ["Ge", 0.2459, 0.2541, 0.235], ["Ge", 0.0041, 0.4959, 0.235], ["Ge", 0.2459, 0.7541, 0.235], ["Ge", 0.5041, 0.9959, 0.235], ["Ge", 0.7459, 0.2541, 0.235], ["Ge", 0.5041, 0.4959, 0.235], ["Ge", 0.7459, 0.7541, 0.235], ["Ge", 0.125, 0.375, 0.195], ["Sn", 0.375, 0.125, 0.195], ["Ge", 0.125, 0.875, 0.195], ["Sn", 0.375, 0.625, 0.195], ["Ge", 0.625, 0.375, 0.195], ["Sn", 0.875, 0.125, 0.195], ["Ge", 0.625, 0.875, 0.195], ["Sn", 0.875, 0.625, 0.195], ["Ge", 0.0041, 0.2541, 0.155], ["Ge", 0.2459, 0.9959, 0.155], ["Ge", 0.0041, 0.7541, 0.155], ["Ge", 0.2459, 0.4959, 0.155], ["Ge", 0.5041, 0.2541, 0.155], ["Ge", 0.7459, 0.9959, 0.155], ["Ge", 0.5041, 0.7541, 0.155], ["Ge", 0.7459, 0.4959, 0.155], ["Ge", 0.125, 0.125, 0.1175], ["Ge", 0.375, 0.375, 0.1175], ["Ge", 0.125, 0.625, 0.1175], ["Ge", 0.375, 0.875, 0.1175], ["Ge", 0.625, 0.125, 0.1175], ["Ge", 0.875, 0.375, 0.1175], ["Ge", 0.625, 0.625, 0.1175], ["Ge", 0.875, 0.875, 0.1175], ["Ge", 0.0036, 0.9926, 0.079], ["Ge", 0.237, 0.2624, 0.08], ["Ge", 0.9967, 0.5036, 0.0796], ["Ge", 0.254, 0.7442, 0.0815], ["Ge", 0.4937, 0.0087, 0.0791], ["Ge", 0.7557, 0.2468, 0.0788], ["Ge", 0.5125, 0.4876, 0.0794], ["Ge", 0.7474, 0.7552, 0.0789], ["Ge", 0.14, 0.4075, 0.0422], ["Sn", 0.3687, 0.1487, 0.0361], ["Ge", 0.131, 0.8625, 0.044], ["Sn", 0.3843, 0.6169, 0.0396], ["Ge", 0.6397, 0.3723, 0.0393], ["Sn", 0.888, 0.1252, 0.0343], ["Ge", 0.6262, 0.8871, 0.0437], ["Sn", 0.8723, 0.6309, 0.0339], ["Ge", 0.0026, 0.3014, 0.0037], ["Ge", 0.2564, 0.9788, 0.0064], ["Ge", 0.0524, 0.7224, 0.9992], ["Ge", 0.2664, 0.5309, 0.9868], ["Ge", 0.5334, 0.2464, 0.9977], ["Ge", 0.7226, 0.0081, 0.9996], ["Ge", 0.4853, 0.7886, 0.0065], ["Ge", 0.7637, 0.4778, 0.994], ["O", 0.3799, 0.2604, 0.713], ["O", 0.0558, 0.7983, 0.9567], ["O", 0.8383, 0.484, 0.6347], ["O", 0.8396, 0.3984, 0.5301], ["Ba", 0.1594, 0.2089, 0.6004], ["Ba", 0.2516, 0.4703, 0.4638], ["O", 0.813, 0.1851, 0.9062], ["O", 0.0363, 0.4027, 0.6531], ["O", 0.7051, 0.4785, 0.5798], ["O", 0.0792, 0.7004, 0.5279], ["O", 0.5827, 0.0391, 0.4145], ["Si", 0.7805, 0.5219, 0.5451], ["O", 0.1741, 0.5822, 0.6723], ["Ba", 0.5936, 0.7287, 0.6906], ["O", 0.2841, 0.7908, 0.9298], ["O", 0.6867, 0.7406, 0.4318], ["Ba", 0.9569, 0.628, 0.8207], ["O", 0.5697, 0.1033, 0.6867], ["O", 0.7197, 0.5085, 0.9507], ["Ba", 0.2749, 0.6855, 0.8539], ["Si", 0.3874, 0.8688, 0.7801], ["O", 0.2604, 0.2019, 0.9276], ["O", 0.4616, 0.6922, 0.8962], ["O", 0.3741, 0.8879, 0.9968], ["O", 0.748, 0.9533, 0.9564], ["O", 0.2921, 0.6312, 0.5124], ["Ba", 0.8883, 0.389, 0.91], ["O", 0.7579, 0.5799, 0.8567], ["Ba", 0.2763, 0.5862, 0.74], ["Ba", 0.5827, 0.6726, 0.7873], ["Ba", 0.4835, 0.2158, 0.4472], ["Ba", 0.7253, 0.2102, 0.5806], ["O", 0.8909, 0.6046, 0.5581], ["Si", 0.5979, 0.0043, 0.6575], ["Si", 0.8359, 0.4762, 0.7545], ["Si", 0.1694, 0.4458, 0.6651], ["O", 0.1203, 0.4994, 0.846], ["Si", 0.0326, 0.5933, 0.5526], ["Si", 0.2044, 0.4087, 0.8667], ["Si", 0.7328, 0.4616, 0.8335], ["Ba", 0.6947, 0.0173, 0.7458], ["Ba", 0.7034, 0.7831, 0.8999], ["O", 0.2576, 0.7119, 0.4315], ["O", 0.5992, 0.4237, 0.8385], ["O", 0.0341, 0.9883, 0.4386], ["O", 0.6136, 0.1139, 0.9897], ["O", 0.259, 0.3904, 0.9688], ["O", 0.1313, 0.6024, 0.9817], ["O", 0.0342, 0.0298, 0.8474], ["Si", 0.5712, 0.0256, 0.5283], ["O", 0.5332, 0.9068, 0.5478], ["O", 0.738, 0.7944, 0.7533], ["O", 0.2252, 0.8509, 0.5012], ["Ba", 0.5816, 0.3863, 0.7124], ["Si", 0.2229, 0.7429, 0.5288], ["O", 0.4316, 0.9338, 0.8184], ["Ba", 0.4407, 0.803, 0.4743], ["Si", 0.7024, 0.519, 0.6228], ["Ba", 0.0535, 0.9584, 0.7729], ["O", 0.0534, 0.4715, 0.5298], ["O", 0.712, 0.9285, 0.6726], ["O", 0.8833, 0.3798, 0.9845], ["Ba", 0.3488, 0.0333, 0.7045], ["Ba", 0.9858, 0.6659, 0.6438], ["Ba", 0.723, 0.5238, 0.4523], ["O", 0.1424, 0.389, 0.907], ["Ba", 0.4284, 0.3045, 0.8171], ["O", 0.2568, 0.396, 0.6357], ["O", 0.3621, 0.3747, 0.401], ["O", 0.1922, 0.9776, 0.9619], ["O", 0.361, 0.734, 0.7924], ["Si", 0.8548, 0.9064, 0.6735], ["Ba", 0.7164, 0.8513, 0.5882], ["Si", 0.3768, 0.2104, 0.5419], ["O", 0.9059, 0.1266, 0.7742], ["O", 0.2795, 0.111, 0.5499], ["O", 0.5384, 0.0212, 0.4862], ["O", 0.4656, 0.1195, 0.859], ["O", 0.6093, 0.442, 0.6437], ["O", 0.5992, 0.0922, 0.8029], ["Si", 0.8509, 0.7329, 0.7367], ["O", 0.0197, 0.2398, 0.5292], ["Ba", 0.4402, 0.2571, 0.6396], ["Ba", 0.7483, 0.0295, 0.4571], ["O", 0.0643, 0.2652, 0.96], ["Si", 0.1661, 0.8624, 0.9384], ["Si", 0.9234, 0.3724, 0.6285], ["O", 0.4979, 0.9051, 0.6558], ["Ba", 0.6085, 0.1147, 0.918], ["O", 0.2111, 0.2837, 0.8467], ["O", 0.2665, 0.7643, 0.569], ["O", 0.0977, 0.5863, 0.5896], ["Si", 0.1881, 0.308, 0.9409], ["Ba", 0.0622, 0.7602, 0.456], ["Ba", 0.521, 0.4646, 0.9095], ["O", 0.2786, 0.3738, 0.7672], ["O", 0.1869, 0.3846, 0.7042], ["O", 0.5098, 0.7639, 0.9592], ["O", 0.357, 0.2607, 0.5019], ["O", 0.866, 0.874, 0.4077], ["O", 0.9654, 0.3645, 0.5863], ["O", 0.5142, 0.4964, 0.4354], ["O", 0.2945, 0.1012, 0.6385], ["O", 0.7897, 0.3674, 0.7324], ["O", 0.869, 0.2514, 0.6383], ["Ba", 0.162, 0.1076, 0.488], ["Ba", 0.3678, 0.9445, 0.5939], ["O", 0.9662, 0.7509, 0.7592], ["O", 0.1203, 0.9088, 0.8999], ["Si", 0.5329, 0.0225, 0.8346], ["O", 0.3941, 0.8808, 0.406], ["O", 0.5074, 0.1442, 0.5462], ["O", 0.9001, 0.8755, 0.8813], ["O", 0.708, 0.252, 0.4363], ["Ba", 0.9415, 0.0496, 0.9352], ["O", 0.2741, 0.9308, 0.7644], ["O", 0.8683, 0.3942, 0.4074], ["O", 0.4936, 0.8697, 0.7515], ["O", 0.1706, 0.1883, 0.7389], ["O", 0.9114, 0.0004, 0.699], ["O", 0.8968, 0.8788, 0.6336], ["O", 0.7499, 0.503, 0.79], ["O", 0.3691, 0.3079, 0.5731], ["O", 0.6263, 0.053, 0.6178], ["O", 0.05, 0.5359, 0.4319], ["O", 0.359, 0.5898, 0.9508], ["Ba", 0.81, 0.128, 0.8365], ["O", 0.6241, 0.955, 0.8605], ["O", 0.8292, 0.3635, 0.8416], ["O", 0.4963, 0.5746, 0.7315], ["O", 0.5277, 0.2967, 0.9544], ["O", 0.7103, 0.0457, 0.5336], ["O", 0.9666, 0.4706, 0.7681], ["Ba", 0.3165, 0.5381, 0.5829], ["Ba", 0.2533, 0.0847, 0.8735], ["Si", 0.4038, 0.7127, 0.9344], ["Si", 0.025, 0.901, 0.8644], ["Si", 0.258, 0.2953, 0.7315], ["O", 0.8613, 0.7775, 0.6944], ["O", 0.2178, 0.2347, 0.433], ["O", 0.0802, 0.8051, 0.8383], ["O", 0.3342, 0.4608, 0.8685], ["Ba", 0.056, 0.2963, 0.7973], ["O", 0.7066, 0.5847, 0.5159], ["Ba", 0.9487, 0.2163, 0.7096], ["O", 0.6903, 0.6565, 0.6268], ["O", 0.8151, 0.5951, 0.7302], ["Si", 0.9725, 0.3603, 0.5419]]}, "definitions": "The barrier for holes is the channel's valence edge less the insulator's, and that for electrons is the insulator's conduction edge less the channel's. By our own rule, the glass's valence edge passes over one filled level for every 20 anions, which in oxides usually puts it 0.2 to 0.7 eV under the highest, and with nitrogen can put it further. Its conduction edge passes over up to as many empty levels that are spread over fewer than ten atoms.", "notes_on_the_results": {"caveats": ["The channel has next to no gap in this calculation, and any that the real one has would lower the barrier for electrons."]}, "run_times": ["r²SCAN and HSE06 on the channel's crystal in our DFT code (8 atoms): 55 s on 16 vCPUs (Intel Xeon).", "melt, quench and vibrations of the glass with PET-MAD, 6 runs (101 atoms): 2,441 to 2,555 s each on 4 vCPUs (AMD EPYC).", "r²SCAN relaxation of the glass in our DFT code, 6 runs (101 atoms): 226 to 687 s each on 16 vCPUs (AMD EPYC, Intel Xeon).", "levels of the glass in our DFT code, once with HSE06 and twice with dielectric-dependent PBE0, 6 runs (101 atoms): 217 to 261 s each on 16 vCPUs (AMD EPYC).", "melt and quench of the insulator on the channel with PET-MAD, 10 runs (236 atoms): 516 to 1,487 s each on 16 vCPUs (AMD EPYC, Intel Xeon).", "r²SCAN relaxation of the stack in our DFT code, 10 runs (236 atoms): 444 to 977 s each on 16 vCPUs (AMD EPYC, Intel Xeon)."]}